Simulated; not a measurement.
{"formula": "TiVMn2", "space_group": "Fm-3m", "property": "orbital make-up of the electronic states", "method": {"name": "r²SCAN, with Löwdin's projections of the states", "program": "our DFT code", "known_error": "In our tests on 61 crystals, our DFT code and VASP agreed within 0.05 eV on a centre and 1 point on a share nine times in ten, but another choice of orbitals often changes a share by 10 to 60% of itself, and typically moves a centre by 0.1 eV, or by 0.3 for an early metal's d and 0.7 for a metal's p."}, "notes": ["Our DFT code projects the states on free atoms' orbitals, made orthogonal by Löwdin's method, and our own script averages over energy, so counts and shares are approximate.", "A shell's centre is the mean energy of the middle 80% of its filled states, over all its element's atoms, and its marks are the means around their 10% and 90% points. Its count includes its share of the bonds, so a formally empty shell has one too.", "Energies are from the Fermi level, and states are counted down to −12 eV, or −17 for Ti 3d and V 3d. A shell may have gaps between its marks, so its centre is a mean and needn't be a level. Weight in a distant band can pull a mark far out, and the centre too.", "Densities of states are of both spins, and are converged to about 5%, except beside narrow peaks and in dips. Those at the Fermi level are averaged over about 0.1 eV, so beside a steep edge they take in its tail.", "The rest of the states lies in shells that aren't named, such as most elements' outer s, or in no orbital, as between the atoms. Most metals' empty p shells aren't projected on, so their neighbours' counts and shares take in part of that weight.", "The remaining notes are on the crystal's structure and ground state.", "r²SCAN can give a metal moments that are too large, or that the real one lacks, and can choose the wrong order."], "values": {"filled_shells": {"Ti 3d": {"electrons_per_atom": 3.0, "centre_eV": -1.88, "lower_mark_eV": -3.6, "upper_mark_eV": -0.3}, "V 3d": {"electrons_per_atom": 3.9, "centre_eV": -2.04, "lower_mark_eV": -3.5, "upper_mark_eV": -0.8}, "Mn 3d": {"electrons_per_atom": 5.9, "centre_eV": -2.06, "lower_mark_eV": -3.4, "upper_mark_eV": -0.7}}, "states_at_the_fermi_level_per_eV_per_atom": 0.66, "mean_states_per_eV_per_atom_in_ranges_from_the_fermi_level": {"−1.5 to 0 eV": 1.12, "−0.3 to 0 eV": 0.79, "0 to 0.3 eV": 0.51, "0 to 1.5 eV": 0.84}, "shares_at_the_fermi_level_percent": {"Mn 3d": 47, "Ti 3d": 26, "V 3d": 14, "the rest": 13}, "states_at_the_fermi_level_per_eV_per_atom_of_its_element": {"Ti 3d": 0.69, "V 3d": 0.36, "Mn 3d": 0.61}}, "structure": {"cell": {"a": 5.932}, "sites": [["Ti", "4a", 0, 0, 0], ["V", "4b", 0.5, 0.5, 0.5], ["Mn", "8c", 0.25, 0.25, 0.25]], "relaxed_in": "r²SCAN", "starting_structure": "a calculated one from the Open Quantum Materials Database"}, "ground_state": {"method": "r²SCAN", "program": "our DFT code", "energy_above_hull_meV_per_atom": 22, "magnetic_order": "ferrimagnetic"}, "notes_on_the_results": {"notes": ["Within 1.5 eV of the Fermi level the density of states, per eV and atom and averaged over about 0.1 eV, is highest (1.87) at −1.45 eV. Within 1.5 eV of the Fermi level it is lowest (0.39) at +0.30 eV.", "The remaining notes are on the crystal's structure and ground state.", "Another structure of this formula, one from OQMD in space group P4/mmm, lies 17 meV per atom below the crystal."]}, "run_times": {"this_property": ["Our DFT code, r²SCAN single point with density of states (4 atoms, 10×10×10 k-mesh, 19×19×19 k-mesh for the density of states, spin-polarised): 29 s on 4 vCPUs (AMD EPYC)."]}}